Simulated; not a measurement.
{"formula": "Ce3Tl", "space_group": "Pm-3m", "property": "optical response and colour of a metal", "method": {"name": "r²SCAN", "program": "dft", "known_error": "In our tests on 21 metals, its reflectance near 633 nm missed the measured one by 4 percentage points in the median, but by 19 to 28 in copper, TiN and AuAl₂, and in an earlier test by 38 in VN."}, "notes": ["The spectrum is that of independent particles, without local fields or spin–orbit coupling. The free electrons' damping isn't calculated, but taken as 0.1 eV. The transitions between bands are smeared by 0.1 eV, and their lifetimes, which would smooth peaks and dips, are left out.", "A reflectance is a flat surface's at normal incidence, and the colour is that of its mirror reflection in daylight. They and ε are means over polarisations. The film is free-standing and has that mean ε, and the sunlight is AM1.5G. The sphere is far smaller than the wavelength, and a value for a range is a mean over photon energy.", "These are the figures of the magnetic order that is given, and can change much with that order. The plasma energy and colour can be far off if the moments are false. Correlation, which makes the electrons of a narrow f band heavier, is left out, so the real plasma energies are probably lower. r²SCAN misplaces the f levels of Ce, so the transitions from or to them are unreliable.", "The lowest plasmon is taken as the first energy at which ε₁ rises through zero with an ε₂ under 2, or under 5 if that zero is sharp. The strongest peak of energy loss can lie far higher. Over 8 eV ε₁ often grazes zero, so the plasmon can be many eV wide, and another zero could have counted. Its energy hasn't been tested against measurement.", "The remaining notes are on the crystal's structure and ground state.", "r²SCAN leaves the 4f electron of trivalent Ce at the Fermi level, which can make an insulator a metal. A partly filled 4f shell has several states in r²SCAN, and a calculation can end in one that is up to 0.1 eV per atom above the lowest.", "r²SCAN can give a metal moments that are too large, or that the real one lacks, and can choose the wrong order."], "caution": "The crystal's structure or ground state is in some doubt; see the notes after the results.", "values": {"unscreened_plasma_energy_of_free_electrons_eV": 1.73, "lowest_plasmon_eV": 10.2, "interband_onset_eV": null, "reflectance_percent": {"450 nm": 55, "550 nm": 61, "633 nm": 64, "650 nm": 64}, "permittivity_at_633_nm": {"ε1": -8.1, "ε2": 26}, "interband_ε2": {"0.5 eV": 65, "0.75 eV": 64, "1 eV": 61, "1.25 eV": 44, "1.5 eV": 33, "2 eV": 25, "3 eV": 12, "5 eV": 7.2}, "plasmonic_quality_−ε1/ε2_at_633_nm": 0.31, "colour_CIELAB": {"L*": 83, "a*": 1, "b*": 6, "C*": 6}, "sunlight_absorbed_by_an_opaque_piece_percent": 37, "daylight_through_a_10_nm_film_percent": 22, "absorption_of_a_small_sphere_in_water_um2_per_um3": {"400 to 700 nm": 17, "700 to 1350 nm": 3.8}, "mean_interband_ε2_from_800_to_2500_nm": 53}, "structure": {"cell": {"a": 4.906}, "sites": [["Ce", "3c", 0, 0.5, 0.5], ["Tl", "1a", 0, 0, 0]], "relaxed_in": "r²SCAN", "starting_structure": "a measured one from the Crystallography Open Database"}, "ground_state": {"method": "r²SCAN", "program": "dft", "energy_above_hull_meV_per_atom": 0, "magnetic_order": "ferromagnetic", "kind_of_order_is_decided_in_this_method": false}, "notes_on_the_results": {"notes": ["The mean ε₁ first rises through zero at 0.12 eV, but with an ε₂ of 193 that is too damped to count as a plasmon. The lowest zero that is sharp, or has little loss, is the plasmon at 10.20 eV.", "The mean ε₂ of the transitions between bands is already over 1 at 0.3 eV, the lowest energy that is looked at, so no onset is given. A clear window, in which it stays under 1 just above the plasmon, is looked for only where the plasmon lies under 5 eV.", "The absorption of a small sphere of it in water has no strong, clear peak between 0.5 and 5 eV, but rises to 74 μm² per μm³ by 5 eV. The sphere's plasmon needs ε₁ near −3.5 and a small ε₂.", "The remaining notes are on the crystal's structure and ground state.", "Its volume ends 6% smaller than in the measured structure from which it began, which is beyond the usual error.", "The magnetic order is undecided, since the states that were compared may fill their orbitals differently."]}, "run_times": {"this_property": ["r²SCAN single point with independent-particle optics (4 atoms, 2,048 k-points, 69 empty bands, spin-polarised): 10 min on 4 vCPUs (AMD EPYC)."]}}